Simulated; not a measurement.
{"material": "amorphous SiO₂/largely crystalline HfO₂ with an oxide layer of 50% Al and 50% Zr", "family": "dipole layers between amorphous silica and largely crystalline hafnia", "design": {"dopant": "Al", "codopant": "Zr", "share": 50}, "added_cations_1e14_per_cm2": {"Al": 3.63, "Zr": 3.63}, "method": "Learned potentials made this structure. NEP89 quenched the two films, and PET-MAD relaxed them, and then, with every mass set to 25 u, melted the middle of the stack at 5000 K, held it at 3200 K for 4.5 ps, cooled it to 1400 K in 9 ps and then to 100 K, and relaxed it. r²SCAN at 500 eV (PAW, Γ point, dipole correction) then relaxed it for up to 12 steps, towards 0.12 eV/Å. Atoms tagged 0 stayed where the potentials put them, and those tagged 2 moved as one body. The undoped stacks' and crystalline oxides' values were calculated beforehand in the DFT code, with the same PAW files. A threshold shift is the vacuum step of a blank, which is the same stack with a layer of HfO₂, less this stack's.", "check_against_measurements": "This method missed its check: for six elements, differences between mean shifts were 0.32 V off, where 0.25 was allowed and predicting no change gives 0.44. That supports a large change's direction, and not its size. The other quantities are unchecked. Measured with Al alone, in other stacks: +40 mV for each 10¹⁴/cm² (Suarez-Segovia et al., IEEE Electron Device Letters), and +0.12 V for 0.56 nm of its oxide (Zheng et al., IEEE Transactions on Electron Devices, 2022). No measured shift was compared for Zr.", "limits": "There is no silicon channel, gate metal or fixed charge, and the layer was put at the interface by hand. The potentials have no explicit long-range electrostatics. PET-MAD's energies favour large dipoles more than r²SCAN's do, so it probably exaggerates differences between layers. The slab's free faces can set its gap. The melt's height is fixed by an assumed volume for each oxide, which the added thickness mostly repeats.", "note": "This is one small glass. Its step scatters from glass to glass by 0.6 to 1.2 V, depending on the layer, so only the mean of many is a prediction. A state's shares are as the DFT code divides it among the atoms, and another division would give other shares.", "zero_of_the_shifts": "The blank only adds HfO₂ to HfO₂, which should shift nothing, yet its vacuum step lies 0.26 ± 0.05 V from that of the stack with no layer, for an unknown cause. So the zero of these shifts is unsure by about that much, and those from the blank were mostly more negative than the measured ones.", "threshold_shift_of_all_cells_V": {"mean": 0.092, "standard_error": 0.076, "cells": 128, "mean_from_the_stack_with_no_layer": 0.357}, "r2SCAN": {"vacuum_step_hafnia_less_silica_eV": -1.109, "slab_gap_eV": 4.043, "highest_filled_state_shares": {"O": 0.95, "Si": 0.0, "Hf": 0.04, "Al": 0.0, "Zr": 0.0}, "lowest_empty_state_shares": {"O": 0.39, "Si": 0.01, "Hf": 0.07, "Al": 0.03, "Zr": 0.5}, "threshold_shift_V": -0.062, "largest_force_left_eV_per_angstrom": 0.108, "dopants": {"Al": {"effective_coordination_number": 4.35, "oxygen_bond_angstrom": 1.806, "share_of_its_oxygens_on_Si": 0.19, "share_of_its_oxygens_on_Hf": 0.81}, "Zr": {"effective_coordination_number": 4.98, "oxygen_bond_angstrom": 2.065, "share_of_its_oxygens_on_Si": 0.18, "share_of_its_oxygens_on_Hf": 0.71}}, "Si_O_Si_bridges": 43, "oxygens_on_one_Si": 10, "O_O_bonds": 0}, "structure_from_the_learned_potentials": {"cell_angstrom": [10.5, 10.5, 29.0], "elements": "O O O O O Si Si O O O O O O O Si O O Si O O O Si Si Si Si O O Si O O O Si O Si O O O O O O O Si O O O Si O Si O O Si Si O O Si O Si O O Si Si O O O Si O Si O O Si O Si Hf Hf Hf Hf Hf O O O O Hf O O Hf O Hf Hf Hf O O O O Hf O Hf O O O O O O O O O O O O O O O Hf Hf O Hf O Hf O O O Hf O Hf O O O O Hf O Hf O Hf Hf Hf O O O O O O O O O Hf Al O Zr O O Al O Zr O Zr Al O O O O O O O Al O Zr O", "tags": "1110111100111110000111101000101100000110110110000100000100101100011000012121212121222121221112221112222122112112122122121111221111112122122122111111111111111111111111", "positions_angstrom": [[3.472, 8.582, 13.235], [2.632, 7.846, 10.708], [2.135, 4.73, 10.248], [6.349, 4.383, 5.884], [6.842, 9.064, 9.315], [3.544, 7.514, 12.022], [1.725, 5.109, 11.79], [5.097, 7.285, 11.658], [3.03, 7.819, 6.236], [0.044, 4.913, 8.614], [0.091, 0.43, 9.826], [10.38, 2.68, 13.972], [8.063, 0.706, 10.432], [5.591, 4.814, 11.2], [10.371, 9.501, 13.719], [4.617, 9.996, 6.405], [5.6, 1.878, 5.89], [1.66, 4.864, 8.671], [2.139, 3.711, 7.638], [2.787, 6.148, 12.555], [7.642, 6.337, 11.977], [8.004, 2.309, 10.46], [2.506, 8.997, 9.568], [7.954, 4.515, 6.148], [6.272, 6.27, 11.123], [3.749, 8.804, 8.585], [10.024, 2.492, 7.57], [2.183, 3.877, 6.018], [7.054, 2.839, 9.296], [4.959, 3.397, 7.964], [1.098, 9.568, 14.732], [1.332, 2.477, 13.208], [3.728, 3.622, 5.588], [8.817, 10.15, 6.284], [9.662, 0.844, 5.553], [1.021, 2.878, 5.422], [1.15, 9.013, 8.583], [7.256, 2.811, 11.813], [6.499, 6.53, 9.529], [2.187, 6.271, 8.076], [1.991, 3.949, 12.96], [5.661, 3.303, 11.718], [5.723, 0.973, 8.363], [9.226, 8.812, 10.164], [2.474, 10.36, 10.491], [6.803, 7.678, 8.435], [1.872, 5.429, 5.609], [10.202, 9.527, 9.067], [5.679, 7.827, 7.266], [9.593, 5.056, 17.575], [5.149, 3.364, 6.336], [10.038, 2.383, 5.942], [9.385, 9.998, 7.786], [8.171, 4.303, 7.764], [5.798, 0.552, 6.781], [4.88, 2.416, 10.548], [9.48, 3.697, 8.512], [8.848, 3.365, 5.402], [1.166, 1.934, 11.69], [4.233, 8.568, 7.071], [7.799, 9.606, 10.508], [9.348, 3.11, 10.039], [7.244, 10.468, 6.401], [8.555, 5.945, 5.632], [9.135, 7.288, 6.351], [5.009, 3.153, 13.151], [5.543, 2.399, 9.066], [8.223, 7.359, 7.71], [0.26, 7.228, 6.529], [1.817, 6.752, 6.564], [8.934, 8.699, 5.55], [1.062, 0.452, 11.089], [1.012, 1.233, 23.162], [5.404, 4.614, 19.492], [3.606, 2.984, 22.077], [7.995, 6.386, 18.047], [8.855, 6.484, 22.054], [3.234, 1.249, 18.089], [2.49, 4.732, 21.781], [8.87, 2.731, 16.04], [7.735, 4.734, 21.769], [2.67, 9.728, 18.142], [4.977, 2.988, 23.55], [7.419, 9.978, 23.587], [6.271, 1.232, 23.173], [4.238, 8.083, 17.995], [3.607, 6.485, 22.074], [10.061, 4.354, 15.718], [8.853, 9.983, 22.053], [2.164, 2.981, 23.598], [6.332, 6.673, 16.787], [0.841, 2.746, 18.805], [2.71, 6.674, 16.559], [6.272, 4.733, 23.17], [10.222, 2.983, 23.529], [1.016, 4.731, 23.164], [9.13, 10.497, 14.203], [6.892, 4.539, 17.828], [8.629, 5.195, 14.666], [5.016, 1.24, 21.591], [5.017, 8.234, 21.59], [7.42, 6.484, 23.584], [2.162, 6.484, 23.59], [8.607, 1.22, 18.061], [7.736, 8.233, 21.766], [10.264, 1.237, 21.572], [5.885, 3.283, 15.837], [9.133, 3.095, 19.97], [10.264, 8.237, 21.574], [6.254, 9.919, 19.532], [5.02, 0.55, 14.114], [6.273, 8.231, 23.168], [7.217, 2.474, 17.49], [7.42, 2.985, 23.586], [1.016, 8.234, 23.161], [3.928, 6.415, 19.908], [3.605, 9.987, 22.073], [4.976, 9.987, 23.545], [3.436, 9.54, 16.175], [2.161, 9.984, 23.594], [9.3, 6.231, 13.118], [9.359, 6.415, 19.821], [5.105, 1.066, 19.304], [9.149, 9.946, 20.026], [10.223, 6.485, 23.528], [4.976, 6.485, 23.55], [3.804, 3.156, 19.876], [5.41, 8.194, 19.624], [1.776, 5.124, 18.834], [10.238, 8.433, 19.3], [6.303, 2.756, 19.436], [10.42, 4.588, 19.447], [8.853, 2.984, 22.054], [9.97, 1.224, 19.365], [2.488, 1.236, 21.779], [10.264, 4.732, 21.576], [6.115, 8.685, 14.938], [2.491, 8.237, 21.78], [5.014, 4.738, 21.591], [3.712, 9.884, 19.882], [10.22, 9.989, 23.527], [7.735, 1.233, 21.775], [9.616, 8.1, 13.531], [6.84, 10.065, 13.818], [5.65, 2.231, 14.455], [9.013, 8.045, 17.815], [3.017, 10.196, 14.369], [0.199, 5.581, 11.852], [7.193, 9.406, 11.994], [2.802, 6.571, 18.432], [2.31, 1.554, 14.063], [2.513, 5.392, 15.066], [7.278, 1.55, 14.246], [2.652, 3.237, 18.129], [8.984, 1.738, 14.606], [4.297, 4.696, 17.748], [0.779, 10.269, 18.614], [4.615, 5.78, 15.123], [0.5, 10.007, 12.284], [1.673, 7.932, 18.781], [0.613, 5.756, 14.592], [5.836, 1.122, 17.465], [5.625, 4.937, 16.443], [1.782, 3.901, 16.18], [4.752, 7.692, 15.995], [6.584, 6.516, 19.533]]}, "structure_after_r2SCAN": {"cell_angstrom": [10.5, 10.5, 29.0], "elements": "O O O O O Si Si O O O O O O O Si O O Si O O O Si Si Si Si O O Si O O O Si O Si O O O O O O O Si O O O Si O Si O O Si Si O O Si O Si O O Si Si O O O Si O Si O O Si O Si Hf Hf Hf Hf Hf O O O O Hf O O Hf O Hf Hf Hf O O O O Hf O Hf O O O O O O O O O O O O O O O Hf Hf O Hf O Hf O O O Hf O Hf O O O O Hf O Hf O Hf Hf Hf O O O O O O O O O Hf Al O Zr O O Al O Zr O Zr Al O O O O O O O Al O Zr O", "tags": "1110111100111110000111101000101100000110110110000100000100101100011000012121212121222121221112221112222122112112122122121111221111112122122122111111111111111111111111", "positions_angstrom": [[3.48, 8.443, 13.187], [2.614, 7.776, 10.664], [2.192, 4.66, 10.204], [6.349, 4.383, 5.884], [6.844, 9.076, 9.279], [3.553, 7.417, 11.947], [1.747, 5.01, 11.73], [5.107, 7.241, 11.593], [3.03, 7.819, 6.236], [0.044, 4.913, 8.614], [0.099, 0.418, 9.826], [10.43, 2.535, 13.829], [8.066, 0.689, 10.46], [5.578, 4.786, 11.187], [10.437, 9.398, 13.675], [4.617, 9.996, 6.405], [5.6, 1.878, 5.89], [1.66, 4.864, 8.671], [2.139, 3.711, 7.638], [2.815, 6.044, 12.48], [7.663, 6.276, 11.945], [8.007, 2.295, 10.45], [2.5, 8.953, 9.552], [7.954, 4.515, 6.148], [6.295, 6.225, 11.096], [3.749, 8.804, 8.585], [10.024, 2.492, 7.57], [2.183, 3.877, 6.018], [7.064, 2.811, 9.275], [4.959, 3.397, 7.964], [1.14, 9.482, 14.715], [1.411, 2.368, 13.128], [3.728, 3.622, 5.588], [8.817, 10.15, 6.284], [9.662, 0.844, 5.553], [1.021, 2.878, 5.422], [1.15, 9.013, 8.583], [7.258, 2.827, 11.787], [6.524, 6.511, 9.51], [2.187, 6.271, 8.076], [2.044, 3.849, 12.884], [5.654, 3.273, 11.694], [5.723, 0.973, 8.363], [9.232, 8.795, 10.146], [2.514, 10.307, 10.468], [6.803, 7.678, 8.435], [1.872, 5.429, 5.609], [10.202, 9.527, 9.067], [5.679, 7.827, 7.266], [9.696, 4.806, 17.388], [5.149, 3.364, 6.336], [10.038, 2.383, 5.942], [9.385, 9.998, 7.786], [8.171, 4.303, 7.764], [5.798, 0.552, 6.781], [4.882, 2.392, 10.524], [9.48, 3.697, 8.512], [8.848, 3.365, 5.402], [1.257, 1.884, 11.6], [4.233, 8.568, 7.071], [7.808, 9.585, 10.476], [9.352, 3.093, 10.031], [7.244, 10.468, 6.401], [8.555, 5.945, 5.632], [9.135, 7.288, 6.351], [4.974, 3.037, 13.098], [5.546, 2.395, 9.054], [8.223, 7.359, 7.71], [0.26, 7.228, 6.529], [1.817, 6.752, 6.564], [8.934, 8.699, 5.55], [1.11, 0.397, 11.053], [1.146, 0.931, 22.913], [5.506, 4.365, 19.262], [3.741, 2.681, 21.828], [8.1, 6.119, 17.837], [8.989, 6.181, 21.805], [3.31, 0.971, 17.868], [2.624, 4.43, 21.533], [8.926, 2.578, 15.868], [7.869, 4.432, 21.521], [2.745, 9.44, 17.941], [5.112, 2.685, 23.302], [7.554, 9.675, 23.338], [6.406, 0.929, 22.925], [4.305, 7.796, 17.792], [3.742, 6.183, 21.826], [10.148, 4.163, 15.541], [8.987, 9.681, 21.804], [2.298, 2.678, 23.35], [6.401, 6.45, 16.615], [0.934, 2.462, 18.54], [2.771, 6.461, 16.362], [6.406, 4.431, 22.922], [10.356, 2.68, 23.28], [1.15, 4.428, 22.915], [9.162, 10.363, 14.112], [6.993, 4.301, 17.623], [8.679, 5.054, 14.571], [5.151, 0.937, 21.343], [5.151, 7.931, 21.342], [7.555, 6.181, 23.336], [2.297, 6.181, 23.342], [8.716, 0.925, 17.761], [7.87, 7.93, 21.518], [10.398, 0.934, 21.324], [5.94, 3.068, 15.698], [9.235, 2.794, 19.711], [10.399, 7.935, 21.325], [6.352, 9.646, 19.258], [5.072, 0.379, 14.006], [6.408, 7.928, 22.92], [7.309, 2.224, 17.3], [7.554, 2.682, 23.338], [1.15, 7.932, 22.913], [4.046, 6.113, 19.676], [3.739, 9.684, 21.825], [5.11, 9.684, 23.297], [3.542, 9.306, 16.008], [2.296, 9.681, 23.346], [9.354, 6.122, 13.055], [9.461, 6.133, 19.596], [5.193, 0.792, 19.05], [9.257, 9.654, 19.774], [10.357, 6.182, 23.28], [5.11, 6.182, 23.302], [3.914, 2.872, 19.623], [5.518, 7.928, 19.382], [1.884, 4.839, 18.619], [10.339, 8.142, 19.054], [6.398, 2.478, 19.2], [10.531, 4.292, 19.216], [8.987, 2.682, 21.805], [10.054, 0.925, 19.089], [2.623, 0.933, 21.53], [10.398, 4.429, 21.327], [6.221, 8.492, 14.826], [2.625, 7.934, 21.532], [5.149, 4.436, 21.342], [3.825, 9.603, 19.653], [10.354, 9.687, 23.279], [7.87, 0.93, 21.527], [9.718, 7.988, 13.444], [6.909, 9.912, 13.758], [5.683, 2.053, 14.318], [9.13, 7.756, 17.558], [3.065, 10.071, 14.278], [0.218, 5.457, 11.752], [7.204, 9.286, 11.934], [2.91, 6.292, 18.219], [2.384, 1.451, 13.986], [2.58, 5.21, 14.866], [7.318, 1.421, 14.082], [2.746, 2.966, 17.894], [9.014, 1.605, 14.441], [4.38, 4.475, 17.53], [0.857, 9.973, 18.346], [4.694, 5.572, 14.928], [0.58, 9.955, 12.263], [1.781, 7.646, 18.609], [0.661, 5.611, 14.437], [5.932, 0.863, 17.216], [5.712, 4.729, 16.247], [1.854, 3.696, 15.956], [4.831, 7.466, 15.798], [6.697, 6.253, 19.335]]}, "run_times": ["melt and quench of 2 cells with the learned potential PET-MAD, 64 runs (166 atoms): 2,160 to 4,729 s each on 4 vCPUs (Intel Xeon).", "r²SCAN relaxation, 128 runs (166 atoms): 83 to 837 s each on 16 vCPUs (AMD EPYC, Intel Xeon).", "HSE06 single point, 4 runs (166 atoms): 379 to 714 s each on 16 vCPUs (AMD EPYC, Intel Xeon)."]}